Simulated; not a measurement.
{"formula": "Ba2PtGaO6", "space_group": "R-3m", "property": "band gap", "method": {"name": "HSE06, without phonons or spin–orbit coupling", "program": "The DFT code, with its own PAW data", "known_error": "In our one test on a magnet of a 4d or 5d metal HSE06's gap was about 2 eV wider than the measured one, and in 44 magnetic insulators of 3d metals it missed by 0.7 eV on average."}, "notes": ["HSE06 with spin–orbit coupling isn't set up here for magnets.", "Spin–orbit coupling, which is left out, may change this gap.", "The remaining notes are on the crystal's structure and ground state.", "Without a U, r²SCAN can turn an insulating oxide or halide with moments into a metal.", "The magnetic orders were compared without spin–orbit coupling, which is strong on Pt, and can change which is lowest.", "r²SCAN can give a metal moments that are too large, or that the real one lacks, and can choose the wrong order."], "caution": "Some of these results are doubtful; see the notes after them.", "structure": {"cell": {"a": 5.738, "c": 28.661}, "sites": [["Ba", "6c", 0, 0, 0.1273], ["Ba", "6c", 0, 0, 0.2864], ["Pt", "3a", 0, 0, 0], ["Pt", "3b", 0, 0, 0.5], ["Ga", "6c", 0, 0, 0.4069], ["O", "18h", 0.1519, 0.8481, 0.4552], ["O", "18h", 0.1639, 0.8361, 0.04]], "relaxed_in": "r²SCAN", "starting_structure": "a calculated one from the Alexandria database"}, "values": {"band_gap_eV": 0.71, "gap_type": null, "least_direct_gap_eV": null, "band_gap_with_spin_orbit_eV": null, "sizes_of_the_largest_moments_within_atomic_spheres_μB": {"Pt": 0.41, "O": 0.14}}, "ground_state": {"method": "r²SCAN", "program": "dft", "energy_above_hull_meV_per_atom": 40, "band_gap_eV": 0.0, "band_gap_with_spin_orbit_eV": 0.0, "magnetic_order": "ferromagnetic"}, "notes_on_the_results": {"notes": ["By itself the majority spin has a gap of 3.07 eV, and the minority spin one of 0.71.", "The band edges were sought over the whole zone, but the least direct gap wasn't.", "HSE06's state is the lowest that the DFT code found in a search among other orbitals, spin states and valences, in the ground state's cell and magnetic order.", "It lies 7.3 meV per atom below the state that HSE06 reaches without a search, which has no gap.", "Its electrons have less symmetry than the structure, which wasn't relaxed in that state.", "A distortion would probably widen the gap.", "The search can miss a lower state, and doesn't try orders of the charges or orbitals that need a larger cell.", "The gap is from a k-mesh of 64 points, and changes by under 1% on one of 242.", "HSE06 can hold up moments and open a false gap in a compound of a 4d or 5d metal that is really a metal, as many ruthenates and molybdates are.", "The structure was relaxed as a metal's, since r²SCAN leaves it no gap.", "The remaining notes are on the crystal's structure and ground state.", "The Pt ions lie on a symmetry axis and, by a rough count from the net moment, may have their d level partly filled. Uniform strains that split it led to no clearly lower state, but no run started from a Jahn–Teller distortion that alternates from ion to ion. So r²SCAN could have missed a gap that needs such a distortion, or an order of the orbitals or charges."]}, "run_times": {"this_property": ["HSE06 single point (20 atoms, 64 k-points, spin-polarised): 84 s on 16 vCPUs (Intel Xeon).", "HSE06 search for a lower state of the electrons (20 atoms, 64 k-points, spin-polarised): 39 min on 16 vCPUs (Intel Xeon).", "HSE06 single point with a search for the band edges (20 atoms, 64 k-points, spin-polarised): 2.4 min on 16 vCPUs (Intel Xeon).", "HSE06 single point with a search for the band edges, on a denser k-mesh (20 atoms, 242 k-points, spin-polarised): 8.4 min on 16 vCPUs (Intel Xeon).", "Together these used 14 vCPU-hours."]}}